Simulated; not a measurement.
{"formula": "YZnAsO", "space_group": "P4/nmm", "property": "point defect", "of": {"defect": "interstitial H"}, "method": {"name": "r²SCAN supercell at one k-point, searched from several starting structures in PBEsol, corrected for its size, and set against HSE06's band edges", "program": "VASP 6.6.1, with our DFT code for the band edges and the permittivity, and pydefect 0.10.1 for the correction", "known_error": "Hydrogen's levels were 0.07 eV from measured ones on average in eight semiconductors; formation energies were 0.5 eV off for Schottky and Frenkel pairs, nearly all in halides, and a like calculation of neutral oxygen vacancies was 0.8 eV off."}, "notes": ["Charges from +1 to −1 were calculated, in a supercell of 64 atoms whose images lie 11.1 Å apart. There, at one mean-value k-point, away from Γ, VASP relaxed eleven defect structures with PBEsol, and then, with r²SCAN, the best at each charge that the defect held. A relaxation stops, often at its first step in the second functional, once it is predicted to gain under 4 meV more in the first or 8 meV in the second, and that gain is counted. One that runs out of steps may have up to 50 meV left. The size correction (after Kumagai and Oba) uses a static permittivity of 18 to 29 by axis.", "Aligned by the mean electrostatic potential, HSE06's valence-band top lies 0.22 eV below r²SCAN's, and its conduction-band bottom 0.03 eV below r²SCAN's, whose gap is 1.60 eV with the supercell's settings. Unless it is said below, a deep level stays put while those edges move, so its depth changes by that edge's shift.", "H₂ is taken as no richer than at 1000 K and 1 bar, and all else is at 0 K. Steam and hydrogen's other gaseous compounds are counted only as solids at 0 K, so in a crystal that hydrogen reduces easily the true formation energy is higher.", "Only its likeliest places were calculated, so a lower one may have been missed. Only the nearest neighbours are listed, so longer bonds may be left out.", "The remaining notes are on the crystal's structure and ground state.", "The gap in r²SCAN is typically 20 to 30% too narrow, by our tests."], "values": {"host_band_gap_eV": 1.79, "stable_charges": [1, -1], "transition_levels": [{"charges": "+1/-1", "above_valence_band_eV": 0.58, "below_conduction_band_eV": 1.22}], "formation_energy_with_fermi_level_at_valence_band_top_eV": {"+1": 1.54, "0": 2.63, "-1": 2.69}, "formation_energy_with_fermi_level_in_mid_gap_eV": 1.79, "growth_for_these_energies": {"favours_the_defect": "most", "chemical_potentials_from_elements_at_0_K_eV": {"H": -0.71}, "in_equilibrium_with": ["H₂ gas at 1000 K and 1 bar"]}}, "structure": {"origin_choice": 2, "cell": {"a": 3.938, "c": 8.88}, "sites": [["Y", "2c", 0.25, 0.25, 0.3783], ["Zn", "2a", 0.75, 0.25, 0], ["As", "2c", 0.25, 0.25, 0.8197], ["O", "2b", 0.75, 0.25, 0.5]], "relaxed_in": "r²SCAN", "starting_structure": "a calculated one from the Materials Project"}, "ground_state": {"method": "r²SCAN", "program": "our DFT code", "energy_above_hull_meV_per_atom": 0, "magnetic_order": "none"}, "notes_on_the_results": {"notes": ["The level (+1/−1) takes more than one electron at once (negative U), and there the charge 0 lies 0.51 eV higher.", "At a charge of +1, it has 1 As at 1.54 Å. At a charge of −1, it has 1 Y at 2.01 Å and 4 Zn at 2.23 to 2.28 Å."]}, "run_times": {"this_property": ["Our DFT code, r²SCAN single point (8 atoms, 64 k-points): 6 s on 4 vCPUs (AMD EPYC).", "Our DFT code, HSE06 single point with band energies (8 atoms, 64 k-points, bands at 1 k-point): 26 s on 16 vCPUs (AMD EPYC).", "Our DFT code, r²SCAN single point with band energies (8 atoms, 128 k-points, bands at 4 k-points): 5 s on 4 vCPUs (AMD EPYC).", "Our DFT code, r²SCAN DFPT Γ-point phonons, permittivity and Born charges with their ground state (8 atoms, 100 k-points, 500-point k-mesh for the density and further k-points of its own for the field's response): 59 s on 16 vCPUs (AMD EPYC).", "pydefect, finite-size charge corrections, 11 runs: 2 to 4 s each on 4 vCPUs, summing to 30 s.", "Its runs, timed or not, include those on the perfect crystal, and any on an element, but not those behind its hull of competing phases."]}}